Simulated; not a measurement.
{"formula": "GdAu", "space_group": "Pm-3m", "property": "altermagnetism and spin splitting", "method": {"name": "r²SCAN", "program": "dft", "known_error": "Its classing of a given order agreed with a second analysis for all 137 antiferromagnets in our tests, so it is as sure as the calculated order and structure."}, "notes": ["The values leave out spin–orbit coupling.", "The remaining notes are on the crystal's structure and ground state.", "A real form can lie above another if it is made at high pressure or temperature. DFT can also misrank two forms, as r²SCAN puts rutile above anatase, and hcp Co above bcc.", "r²SCAN can choose the wrong magnetic order in a metal."], "caution": "The crystal's structure or ground state is in some doubt; see the notes after the results.", "values": {"is_altermagnet": false, "largest_spin_moment_within_a_sphere_μB": 7.18}, "structure": {"cell": {"a": 3.62}, "sites": [["Gd", "1a", 0, 0, 0], ["Au", "1b", 0.5, 0.5, 0.5]], "relaxed_in": "r²SCAN", "starting_structure": "a measured one from the Crystallography Open Database"}, "ground_state": {"method": "r²SCAN", "program": "dft", "energy_above_hull_meV_per_atom": 38, "magnetic_order": "antiferromagnetic"}, "notes_on_the_results": {"notes": ["In the calculated order, spins are opposed in 2/3 of the Gd–Gd pairs at 3.62 Å and in 2/3 at 5.12 Å. The real crystal's pattern can be another.", "It isn't an altermagnet, since a translation takes one spin's atoms to the other's, which makes the two spins' bands the same at every k-point. None of the orders that were searched is one.", "The remaining notes are on the crystal's structure and ground state.", "The crystal lies 38 meV per atom above another structure of this formula, one built by analogy with a form of TbAu, in space group Cmcm.", "In its magnetic order, a distortion strains the crystal by up to 0.9%, which is averaged out in the structure that is given."]}}